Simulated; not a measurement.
{"formula": "Ge4Te3Se", "space_group": "R3m", "property": "phonon spectrum", "method": {"name": "harmonic phonons by finite displacements in r²SCAN+rVV10", "program": "The DFT code for the forces and phonopy 4.13 for the dynamical matrices, with our own scripts for the force constants, their interpolation and the sums", "known_error": "In our tests of r²SCAN on insulators without moments, the highest optical frequency at Γ, without any longitudinal shift, was typically 1.3% from the measured one (91 crystals) and the entropy at 298 K 1.2% (62), with nine in ten within about 6 and 4%, but one soft polar mode was 30% too low. Those tests had phonopy's usual interpolation, and not this one, which hasn't been tested against measurement. It's least sure for the softest sound waves, which it can make too stiff or too soft, and so for the displacements, above all in layers, chains or molecules."}, "notes": ["The force constants are from frozen waves at 4 distinct wavevectors, on a superlattice that is at least 11 Å across.", "The LO–TO splitting is from Born charges and ε∞ found by perturbation theory with r²SCAN.", "The optical frequencies at Γ are without the shift of the longitudinal modes.", "The sums over the modes are given whether or not the crystal survives to each temperature, and leave out anharmonicity and thermal expansion.", "An instability between the calculated wavevectors could be missed, as could a weak one to a uniform strain.", "The Debye temperature is that of a Debye spectrum with the same mean frequency, and can lie far from the usual one, which rests on the sound waves.", "Wavevectors q are in the reciprocal axes of the conventional cell.", "The values leave out spin–orbit coupling.", "The remaining notes are on the crystal's structure and ground state.", "The ground state's two gaps alone don't show whether spin–orbit coupling has inverted the bands."], "caution": "The crystal's structure or ground state is in some doubt; see the notes after the results.", "structure": {"cell": {"a": 8.236, "c": 10.785}, "sites": [["Ge", "3a", 0, 0, 0], ["Ge", "9b", 0.1575, 0.8425, 0.3335], ["Te", "9b", 0.1664, 0.8336, 0.802], ["Se", "3a", 0, 0, 0.4559]], "relaxed_in": "r²SCAN+rVV10", "starting_structure": "an ordered model of a disordered alloy, made by putting other elements into a structure from the Materials Project or the Crystallography Open Database and relaxing it with the learned potential PET-OMat"}, "values": {"has_imaginary_modes": false, "highest_frequency_cm-1": 200, "optical_frequencies_at_gamma_cm-1": [56, 57, 57, 61, 61, 64, 84, 84, 84, 86, 90, 90, 108, 108, 118, 123, 123, 140, 154, 154, 177], "highest_longitudinal_frequency_at_gamma_cm-1": 184, "frequencies_at_zone_boundary_cm-1": {"q = (1/2, 0, 1/2)": [38, 38, 45, 48, 66, 68, 73, 75, 80, 88, 92, 92, 100, 103, 113, 121, 123, 135, 144, 152, 154, 159, 165, 186], "q = (0, 1/2, 1)": [49, 57, 60, 62, 68, 75, 76, 91, 91, 95, 97, 101, 114, 120, 130, 131, 139, 139, 154, 160, 168, 173, 174, 193], "q = (0, 0, 3/2)": [60, 60, 80, 81, 81, 87, 94, 97, 97, 100, 100, 104, 130, 135, 135, 144, 145, 145, 166, 166, 184, 184, 187, 200]}, "dispersion_cm-1": {"(ζ, 0, 0)": {"ζ = 0": [0, 0, 0, 56, 57, 58, 61, 61, 64, 84, 84, 85, 86, 90, 108, 108, 118, 119, 123, 140, 142, 154, 169, 177], "ζ = 3/8*": [38, 40, 51, 58, 64, 70, 70, 73, 78, 80, 81, 84, 100, 107, 117, 122, 128, 136, 136, 146, 151, 154, 171, 181], "ζ = 3/4*": [47, 55, 66, 68, 76, 79, 79, 85, 89, 94, 94, 100, 116, 122, 126, 134, 135, 139, 155, 160, 167, 172, 174, 192], "ζ = 9/8*": [48, 53, 71, 74, 75, 79, 85, 86, 89, 94, 98, 100, 120, 124, 128, 135, 137, 139, 158, 160, 172, 173, 177, 194], "ζ = 3/2": [49, 57, 60, 62, 68, 75, 76, 91, 91, 95, 97, 101, 114, 120, 130, 131, 139, 139, 154, 160, 168, 173, 174, 193]}, "(ζ, ζ, 0)": {"ζ = 0": [0, 0, 0, 56, 57, 58, 61, 61, 64, 84, 84, 85, 86, 90, 108, 108, 118, 119, 123, 140, 142, 154, 169, 177], "ζ = 1/6*": [25, 38, 51, 56, 59, 62, 63, 69, 74, 80, 81, 84, 97, 101, 116, 117, 125, 130, 132, 142, 148, 154, 170, 179], "ζ = 1/4*": [36, 53, 54, 59, 63, 67, 73, 76, 79, 81, 84, 86, 103, 110, 122, 123, 130, 135, 142, 150, 152, 156, 171, 182], "ζ = 1/3*": [45, 53, 58, 63, 65, 72, 75, 82, 86, 87, 90, 92, 109, 115, 126, 128, 134, 137, 151, 155, 159, 162, 172, 187], "ζ = 1/2": [49, 57, 60, 62, 68, 75, 76, 91, 91, 95, 97, 101, 114, 120, 130, 131, 139, 139, 154, 160, 168, 173, 174, 193]}, "(0, 0, ζ)": {"ζ = 0": [0, 0, 0, 56, 57, 57, 61, 61, 64, 84, 84, 84, 86, 90, 90, 108, 108, 123, 123, 126, 152, 154, 154, 184], "ζ = 3/8*": [19, 19, 34, 62, 62, 63, 66, 66, 68, 87, 87, 88, 94, 99, 99, 115, 115, 129, 132, 132, 156, 156, 156, 185], "ζ = 3/4*": [39, 39, 61, 70, 70, 75, 77, 79, 79, 92, 92, 95, 111, 116, 116, 127, 127, 135, 150, 150, 164, 164, 168, 190], "ζ = 9/8*": [55, 55, 75, 77, 77, 84, 88, 91, 91, 98, 98, 101, 125, 130, 130, 140, 140, 141, 162, 162, 177, 177, 181, 197], "ζ = 3/2": [60, 60, 80, 81, 81, 87, 94, 97, 97, 100, 100, 104, 130, 135, 135, 144, 145, 145, 166, 166, 184, 184, 187, 200]}}, "density_of_states": {"bin_width_cm-1": 10, "percent_of_modes": [0, 0, 1, 2, 3, 6, 9, 10, 11, 8, 3, 5, 8, 9, 3, 7, 6, 4, 3, 1]}, "mean_frequency_cm-1": 108, "mean_frequency_by_element_cm-1": {"Ge": 115, "Te": 96, "Se": 119}, "debye_temperature_of_the_mean_frequency_K": 208, "widest_gap_cm-1": 0, "zero_point_energy_meV_per_atom": 20.1, "vibrational_free_energy_meV_per_atom": {"50 K": 19, "100 K": 12, "200 K": -16, "298 K": -56, "600 K": -222, "1000 K": -502}, "vibrational_entropy_J_per_K_mol_atoms": {"50 K": 7.1, "100 K": 18.6, "200 K": 34.0, "298 K": 43.6, "600 K": 60.8, "1000 K": 73.5}, "isochoric_heat_capacity_J_per_K_mol_atoms": {"50 K": 12.4, "100 K": 20.2, "200 K": 23.6, "298 K": 24.3, "600 K": 24.8, "1000 K": 24.9}, "isochoric_specific_heat_at_298_K_J_per_g_K": 0.258, "mean_on_site_force_constant_N_per_m": {"Ge": 64, "Te": 77, "Se": 79}, "rms_displacement_along_one_axis_at_298_K_Å": {"Ge": 0.118, "Te": 0.102, "Se": 0.12}, "rms_displacement_along_one_axis_at_0_K_Å": {"Ge": 0.049, "Te": 0.04, "Se": 0.048}, "rms_displacement_by_axis_at_298_K_Å": {"Ge": {"c": 0.115, "perpendicular to c": 0.119}, "Te": {"c": 0.105, "perpendicular to c": 0.1}, "Se": {"c": 0.125, "perpendicular to c": 0.118}}}, "ground_state": {"method": "r²SCAN+rVV10", "program": "dft", "energy_above_hull_meV_per_atom": 47, "magnetic_order": "none"}, "notes_on_the_results": {"notes": ["For the interpolation, each force constant, apart from the dipoles' part, which is summed by Ewald's method, is shared among its pair's periodic images, with weights that fall as the seventh power of their distance, and the shares are then adjusted to meet Born and Huang's conditions of rotational invariance and zero stress. That leaves the modes at the superlattice's own wavevectors as they were calculated.", "The zone's boundary is listed only where a wave doubles the cell. The softest mode there has 45% of its kinetic energy on Ge, 42% on Te and 14% on Se, and moves the atoms mostly perpendicular to c. Ge moves furthest.", "The spectrum has no gap wider than 6 cm⁻¹.", "The dispersion's lines are in the reciprocal axes of the conventional cell, and run from Γ up to the wave that doubles the primitive cell. A point with * is interpolated, which is least sure for the lowest branches, and can make a real mode imaginary, or an imaginary one real. At ζ = 0 the longitudinal modes have their shift for that direction.", "The remaining notes are on the crystal's structure and ground state.", "In r²SCAN+rVV10, a gap as narrow as this crystal's is often half the real one, or less."]}, "run_times": {"this_property": ["r²SCAN+rVV10 single point (8 atoms, 256 k-points): 20 s on 4 vCPUs (AMD EPYC).", "r²SCAN+rVV10 single point, 47 runs: from 10 s (8 atoms, 256 k-points) to 71 s (16 atoms, 128 k-points) on 16 vCPUs, summing to 22 min.", "r²SCAN DFPT permittivity and Born charges with their ground state (8 atoms, 196 k-points, 2,000-point k-mesh for the density and further k-points of its own for the field's response): 3.4 min on 16 vCPUs (AMD EPYC).", "phonopy, phonon spectrum and thermal properties from given force constants (8 atoms): 2 s on 4 vCPUs (Intel Xeon).", "phonopy, phonon spectrum and thermal properties from given force constants (8 atoms): 6 s on 1 vCPU (Intel Xeon).", "phonopy, phonon density of states from given force constants (8 atoms): 1 s on 1 vCPU (Intel Xeon).", "phonopy, phonon dispersion from given force constants (8 atoms): 1 s on 1 vCPU (Intel Xeon).", "Together these used 6.9 vCPU-hours."]}}